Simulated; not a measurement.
{"formula": "Zn2Ge2As3P", "space_group": "C2", "property": "point defect", "of": {"defect": "Li on Zn's site"}, "method": {"name": "r²SCAN supercell at one k-point, searched from several starting structures in PBEsol, corrected for its size, and set against HSE06's band edges", "program": "VASP 6.6.1, with our DFT code for the band edges and the permittivity, and pydefect 0.10.1 for the correction", "known_error": "Twenty-four acceptors' levels were 0.26 eV from measured ones on average, and mostly too deep; formation energies were 0.5 eV off for Schottky and Frenkel pairs, nearly all in halides, and a like calculation of neutral oxygen vacancies was 0.8 eV off."}, "notes": ["Charges from +1 to −1 were calculated, in a supercell of 48 atoms whose images lie 10.5 Å apart. There, at one mean-value k-point, away from Γ, VASP relaxed six defect structures with PBEsol, and then, with r²SCAN, the best at each charge that the defect held. A relaxation stops, often at its first step in the second functional, once it is predicted to gain under 4 meV more in the first or 8 meV in the second, and that gain is counted. One that runs out of steps may have up to 50 meV left. The size correction (after Kumagai and Oba) uses a static permittivity of 14.0 to 14.5 by axis.", "Only the nearest neighbours are listed, so longer bonds may be left out."], "values": {"host_band_gap_eV": 1.35, "stable_charges": [0, -1], "transition_levels": [{"charges": "0/-1", "above_valence_band_eV": 0.02, "below_conduction_band_eV": 1.33, "kind": "shallow acceptor"}], "formation_energy_with_fermi_level_at_valence_band_top_eV": {"0": 0.88, "-1": 0.89}, "formation_energy_with_fermi_level_in_mid_gap_eV": 0.22, "growth_for_these_energies": {"favours_the_defect": "most", "chemical_potentials_from_elements_at_0_K_eV": {"Li": -1.11, "Zn": -0.72}, "in_equilibrium_with": ["solid ZnGeP₂ from the Materials Project", "solid GeAs₂ from the Materials Project", "solid GeAs from the Materials Project", "solid Li₅GeAs₃ from our own calculations"]}}, "structure": {"cell": {"a": 12.393, "b": 5.625, "c": 5.605, "beta": 116.63}, "sites": [["Zn", "4c", 0.1208, 0, 0.8612], ["Ge", "4c", 0.1236, 0.4862, 0.3786], ["As", "2a", 0, 0.7392, 0], ["As", "4c", 0.2499, 0.2404, 0.2488], ["P", "2b", 0, 0.2484, 0.5]], "relaxed_in": "r²SCAN", "starting_structure": "a calculated one from the Open Quantum Materials Database"}, "ground_state": {"method": "r²SCAN", "program": "our DFT code", "energy_above_hull_meV_per_atom": 3, "magnetic_order": "none"}, "notes_on_the_results": {"notes": ["Aligned by the mean electrostatic potential, HSE06's valence-band top lies 0.21 eV below r²SCAN's, and its conduction-band bottom 0.23 eV above r²SCAN's, whose gap is 0.92 eV with the supercell's settings. Unless it is said below, a deep level stays put while those edges move, so its depth changes by that edge's shift.", "The level (0/−1) is shallow: no deeper state of its hole was found by a search that began in PBEsol, and a hydrogen-like model with a calculated band mass of 0.24 free-electron masses binds it by roughly 0.016 eV.", "At a charge of −1, it has 1 P at 2.37 Å and 3 As at 2.44 Å, where Zn had 1 P at 2.36 Å and 3 As at 2.45 Å.", "These energies put the crystal 3 meV per atom above its competing phases of other formulas, which is within the functional's error, so it is taken as level with them, which narrows the chemical potentials' range or fixes them.", "With the Fermi level less than 0.46 eV below the conduction-band bottom its energy is below zero, so it would form until it had pushed the Fermi level back.", "The remaining notes are on the crystal's structure and ground state.", "At its size, the gap in r²SCAN is typically 20 to 40% too narrow, by our tests, and can be under half the real one."]}, "run_times": {"this_property": ["Our DFT code, r²SCAN single point (8 atoms, 48 k-points): 7 s on 4 vCPUs (AMD EPYC).", "Our DFT code, HSE06 single point with band energies (8 atoms, 5×5×5 k-mesh, bands at 3 k-points): 2.2 min on 16 vCPUs (AMD EPYC).", "Our DFT code, r²SCAN single point with band energies (8 atoms, 5×5×5 k-mesh, bands at 4 k-points): 10 s on 4 vCPUs (AMD EPYC).", "Our DFT code, r²SCAN DFPT Γ-point phonons, permittivity and Born charges with their ground state (8 atoms, 128 k-points, 432-point k-mesh for the density and further k-points of its own for the field's response): 2.5 min on 16 vCPUs (AMD EPYC).", "pydefect, finite-size charge corrections, 5 runs: 2 s each on 4 vCPUs (AMD EPYC), summing to 10 s.", "Its runs, timed or not, include those on the perfect crystal, and any on an element, but not those behind its hull of competing phases."]}}